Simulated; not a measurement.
{"material": "amorphous SiO₂/largely crystalline HfO₂ with an oxide layer of 75% Sr and 25% Ti", "family": "dipole layers between amorphous silica and largely crystalline hafnia", "design": {"dopant": "Ti", "codopant": "Sr", "share": 75}, "added_cations_1e14_per_cm2": {"Sr": 5.44, "Ti": 1.81}, "method": "Learned potentials made this structure. NEP89 quenched the two films, and PET-MAD relaxed them, and then, with every mass set to 25 u, melted the middle of the stack at 5000 K, held it at 3200 K for 4.5 ps, cooled it to 1400 K in 9 ps and then to 100 K, and relaxed it. r²SCAN at 500 eV (PAW, Γ point, dipole correction) then relaxed it for up to 12 steps, towards 0.12 eV/Å. Atoms tagged 0 stayed where the potentials put them, and those tagged 2 moved as one body. The undoped stacks' and crystalline oxides' values were calculated beforehand in the DFT code, with the same PAW files. A threshold shift is the vacuum step of a blank, which is the same stack with a layer of HfO₂, less this stack's.", "check_against_measurements": "This method missed its check: for six elements, differences between mean shifts were 0.32 V off, where 0.25 was allowed and predicting no change gives 0.44. That supports a large change's direction, and not its size. The other quantities are unchecked. Measured with Sr alone, in other stacks: the most negative of five caps of unknown dose (Kirsch et al., Applied Physics Letters, 2008), whose shifts were 0.25 to 0.6 V in size (Sivasubramani et al., VLSI Symposium 2007). Measured with Ti alone, in other stacks: about +0.25 V for 1 nm of its oxide (Maeng et al., Applied Physics Letters 96, 082905, 2010).", "limits": "There is no silicon channel, gate metal or fixed charge, and the layer was put at the interface by hand. The potentials have no explicit long-range electrostatics. PET-MAD's energies favour large dipoles more than r²SCAN's do, so it probably exaggerates differences between layers. The slab's free faces can set its gap. The melt's height is fixed by an assumed volume for each oxide, which the added thickness mostly repeats.", "note": "This is one small glass. Its step scatters from glass to glass by 0.6 to 1.2 V, depending on the layer, so only the mean of many is a prediction. A state's shares are as the DFT code divides it among the atoms, and another division would give other shares.", "zero_of_the_shifts": "The blank only adds HfO₂ to HfO₂, which should shift nothing, yet its vacuum step lies 0.26 ± 0.05 V from that of the stack with no layer, for an unknown cause. So the zero of these shifts is unsure by about that much, and those from the blank were mostly more negative than the measured ones.", "threshold_shift_of_all_cells_V": {"mean": -0.927, "standard_error": 0.08, "cells": 128, "mean_from_the_stack_with_no_layer": -0.662}, "r2SCAN": {"vacuum_step_hafnia_less_silica_eV": -0.855, "slab_gap_eV": 3.899, "highest_filled_state_shares": {"Si": 0.0, "O": 0.95, "Hf": 0.03, "Sr": 0.01, "Ti": 0.0}, "lowest_empty_state_shares": {"Si": 0.02, "O": 0.3, "Hf": 0.02, "Sr": 0.07, "Ti": 0.59}, "threshold_shift_V": -0.94, "largest_force_left_eV_per_angstrom": 0.102, "dopants": {"Sr": {"effective_coordination_number": 5.25, "oxygen_bond_angstrom": 2.543, "share_of_its_oxygens_on_Si": 0.39, "share_of_its_oxygens_on_Hf": 0.61}, "Ti": {"effective_coordination_number": 4.03, "oxygen_bond_angstrom": 1.829, "share_of_its_oxygens_on_Si": 0.33, "share_of_its_oxygens_on_Hf": 0.44}}, "Si_O_Si_bridges": 42, "oxygens_on_one_Si": 12, "O_O_bonds": 0}, "structure_from_the_learned_potentials": {"cell_angstrom": [10.5, 10.5, 29.0], "elements": "Si O O Si O O Si O O O O O O O O O O O Si Si O Si O O O O Si Si O O Si O O Si Si O Si O Si Si O O O O Si Si O O O O O O O Si Si O O O Si Si Si O O Si O O O Si O O O Si O O O O Hf O O O O Hf O O O O Hf O O O O O O Hf O Hf O O Hf O O O O Hf Hf Hf Hf Hf O Hf Hf Hf Hf O Hf Hf Hf O Hf O O O O Hf O Hf O O O O O O O O O O Hf O O Hf O Hf O O O O Sr Sr Sr Sr O O Sr O Sr O O Ti O O Ti O", "tags": "001001101000110110010000100110111011001001111000011011011100100101110101111211211112112222121222212212221121211121221122111221112212122211222112111111111111111111", "positions_angstrom": [[9.808, 4.388, 6.047], [6.827, 3.411, 7.841], [9.858, 6.706, 12.163], [0.954, 9.727, 6.494], [6.502, 7.398, 5.498], [4.903, 6.731, 9.933], [2.982, 4.475, 9.141], [2.878, 5.903, 8.403], [8.628, 7.388, 9.841], [0.759, 0.532, 5.508], [5.803, 4.938, 6.05], [9.678, 7.114, 7.502], [4.947, 5.674, 12.524], [4.279, 0.81, 11.576], [9.866, 4.404, 7.661], [3.095, 8.383, 9.237], [9.618, 1.308, 11.928], [4.779, 7.23, 7.335], [6.358, 0.833, 6.482], [8.606, 0.221, 11.211], [8.28, 4.0, 5.652], [10.03, 7.358, 5.939], [0.396, 3.266, 5.554], [7.738, 0.859, 7.381], [6.064, 4.52, 10.327], [0.888, 8.255, 5.813], [6.811, 3.658, 6.244], [10.042, 6.941, 10.559], [2.084, 9.978, 11.073], [4.859, 0.7, 7.198], [0.062, 4.175, 9.094], [2.865, 7.618, 11.83], [9.268, 8.296, 14.801], [3.263, 0.778, 7.633], [5.821, 3.414, 9.132], [3.349, 4.757, 10.726], [3.914, 7.117, 8.678], [10.159, 9.804, 7.516], [5.794, 1.512, 11.463], [6.037, 6.415, 6.693], [4.265, 3.652, 8.659], [9.278, 3.299, 14.68], [5.937, 2.018, 9.908], [1.605, 3.725, 8.894], [4.863, 5.46, 10.953], [0.844, 1.93, 6.359], [7.196, 6.24, 7.852], [6.655, 10.052, 5.501], [10.175, 5.834, 5.372], [1.752, 1.961, 11.211], [0.04, 5.547, 9.928], [2.39, 1.992, 6.922], [0.698, 8.003, 10.255], [2.85, 0.842, 10.773], [7.415, 8.677, 5.895], [8.905, 9.312, 11.919], [9.998, 3.078, 10.15], [3.19, 0.998, 9.213], [9.21, 0.554, 8.028], [8.287, 7.394, 8.27], [0.205, 2.419, 11.47], [6.299, 2.237, 5.637], [8.869, 8.301, 5.251], [2.214, 8.435, 10.633], [10.222, 1.77, 7.559], [5.22, 3.69, 18.1], [7.012, 0.412, 11.517], [5.96, 5.048, 18.541], [7.6, 8.695, 7.538], [8.965, 0.32, 9.615], [2.43, 9.941, 7.162], [0.367, 3.428, 14.329], [2.853, 5.565, 20.014], [7.902, 10.356, 18.111], [5.958, 5.524, 20.104], [6.297, 9.147, 23.738], [4.328, 7.133, 19.648], [8.58, 7.792, 17.494], [2.798, 9.15, 23.74], [4.858, 6.126, 17.953], [1.421, 1.932, 17.77], [8.262, 1.289, 19.513], [10.162, 7.94, 19.587], [4.543, 6.744, 21.735], [2.949, 10.238, 15.681], [9.82, 0.375, 16.069], [4.542, 2.747, 23.312], [9.795, 6.708, 23.696], [1.045, 9.469, 21.926], [2.795, 3.895, 23.749], [6.378, 8.084, 19.533], [6.293, 1.454, 23.682], [3.206, 7.331, 15.052], [2.796, 0.084, 22.206], [1.037, 1.499, 21.727], [6.297, 0.085, 22.209], [4.541, 1.494, 21.726], [10.001, 0.177, 20.066], [9.796, 0.089, 22.212], [9.797, 9.152, 23.744], [9.585, 5.584, 20.091], [4.546, 9.467, 21.92], [8.046, 1.498, 21.73], [4.547, 8.001, 23.316], [1.058, 6.377, 19.496], [9.153, 4.061, 18.704], [1.043, 2.747, 23.316], [2.922, 8.411, 16.651], [6.29, 3.895, 23.739], [1.05, 9.425, 19.462], [8.208, 7.192, 19.342], [1.443, 2.075, 19.752], [8.048, 8.001, 23.317], [6.225, 9.276, 16.364], [6.293, 5.335, 22.215], [2.794, 5.336, 22.222], [5.911, 9.734, 18.291], [9.921, 2.74, 19.914], [1.046, 8.003, 23.321], [9.793, 1.456, 23.687], [4.174, 8.658, 18.204], [3.162, 2.946, 19.67], [7.496, 0.609, 15.141], [9.795, 5.338, 22.223], [8.049, 6.747, 21.734], [1.232, 0.733, 16.241], [8.669, 2.433, 17.595], [6.326, 0.417, 20.082], [8.046, 4.221, 21.929], [8.049, 9.47, 21.924], [1.846, 6.87, 17.607], [2.796, 6.708, 23.693], [0.349, 4.849, 18.046], [2.791, 1.453, 23.677], [1.044, 4.222, 21.934], [6.298, 6.705, 23.687], [8.296, 9.5, 16.238], [2.434, 0.312, 20.05], [4.541, 4.218, 21.924], [8.043, 2.749, 23.316], [9.793, 3.898, 23.749], [5.093, 2.184, 19.528], [2.396, 8.025, 19.933], [1.041, 6.75, 21.739], [7.047, 2.889, 19.634], [1.255, 9.468, 17.484], [5.178, 1.13, 15.403], [4.808, 7.973, 13.365], [2.216, 5.654, 12.943], [10.371, 6.542, 16.178], [7.179, 7.18, 13.301], [6.748, 3.099, 15.535], [2.883, 4.452, 17.501], [0.404, 3.534, 12.655], [7.001, 4.417, 13.442], [7.562, 5.376, 18.192], [5.905, 2.518, 12.671], [8.214, 2.17, 15.768], [0.97, 4.828, 14.851], [4.951, 0.996, 17.947], [8.732, 7.924, 13.096], [1.28, 2.194, 14.831]]}, "structure_after_r2SCAN": {"cell_angstrom": [10.5, 10.5, 29.0], "elements": "Si O O Si O O Si O O O O O O O O O O O Si Si O Si O O O O Si Si O O Si O O Si Si O Si O Si Si O O O O Si Si O O O O O O O Si Si O O O Si Si Si O O Si O O O Si O O O Si O O O O Hf O O O O Hf O O O O Hf O O O O O O Hf O Hf O O Hf O O O O Hf Hf Hf Hf Hf O Hf Hf Hf Hf O Hf Hf Hf O Hf O O O O Hf O Hf O O O O O O O O O O Hf O O Hf O Hf O O O O Sr Sr Sr Sr O O Sr O Sr O O Ti O O Ti O", "tags": "001001101000110110010000100110111011001001111000011011011100100101110101111211211112112222121222212212221121211121221122111221112212122211222112111111111111111111", "positions_angstrom": [[9.808, 4.388, 6.047], [6.827, 3.411, 7.841], [9.911, 6.68, 12.123], [0.954, 9.727, 6.494], [6.502, 7.398, 5.498], [4.921, 6.714, 9.904], [2.98, 4.476, 9.136], [2.878, 5.903, 8.403], [8.656, 7.362, 9.836], [0.759, 0.532, 5.508], [5.803, 4.938, 6.05], [9.678, 7.114, 7.502], [4.939, 5.694, 12.507], [4.25, 0.744, 11.542], [9.866, 4.404, 7.661], [3.128, 8.408, 9.215], [9.608, 1.342, 11.923], [4.779, 7.23, 7.335], [6.358, 0.833, 6.482], [8.594, 0.272, 11.192], [8.28, 4.0, 5.652], [10.03, 7.358, 5.939], [0.396, 3.266, 5.554], [7.738, 0.859, 7.381], [6.063, 4.507, 10.342], [0.888, 8.255, 5.813], [6.811, 3.658, 6.244], [10.088, 6.906, 10.517], [1.992, 9.995, 11.0], [4.859, 0.7, 7.198], [0.078, 4.145, 9.068], [2.952, 7.7, 11.807], [9.274, 8.306, 14.6], [3.263, 0.778, 7.633], [5.815, 3.414, 9.129], [3.341, 4.767, 10.716], [3.914, 7.117, 8.678], [10.159, 9.804, 7.516], [5.734, 1.501, 11.426], [6.037, 6.415, 6.693], [4.265, 3.652, 8.659], [9.266, 3.379, 14.568], [5.904, 2.004, 9.877], [1.621, 3.708, 8.866], [4.85, 5.47, 10.944], [0.844, 1.93, 6.359], [7.196, 6.24, 7.852], [6.655, 10.052, 5.501], [10.175, 5.834, 5.372], [1.748, 1.976, 11.191], [0.056, 5.5, 9.916], [2.39, 1.992, 6.922], [0.758, 7.941, 10.207], [2.817, 0.831, 10.752], [7.415, 8.677, 5.895], [8.898, 9.333, 11.814], [9.988, 3.024, 10.072], [3.191, 1.011, 9.204], [9.21, 0.554, 8.028], [8.287, 7.394, 8.27], [0.2, 2.433, 11.417], [6.299, 2.237, 5.637], [8.869, 8.301, 5.251], [2.246, 8.453, 10.61], [10.222, 1.77, 7.559], [4.863, 3.635, 17.629], [7.014, 0.484, 11.52], [5.592, 4.996, 18.096], [7.6, 8.695, 7.538], [8.952, 0.349, 9.605], [2.43, 9.941, 7.162], [0.348, 3.415, 14.167], [2.484, 5.528, 19.595], [7.589, 10.247, 17.723], [5.584, 5.466, 19.665], [5.93, 9.116, 23.313], [3.98, 7.086, 19.238], [8.246, 7.709, 17.097], [2.432, 9.118, 23.315], [4.487, 6.082, 17.532], [1.066, 1.843, 17.368], [7.897, 1.217, 19.124], [9.786, 7.899, 19.213], [4.177, 6.713, 21.31], [2.637, 10.081, 15.289], [9.519, 0.416, 15.632], [4.175, 2.715, 22.887], [9.428, 6.677, 23.272], [0.679, 9.437, 21.502], [2.429, 3.864, 23.324], [6.018, 8.049, 19.103], [5.926, 1.422, 23.258], [3.052, 7.158, 14.821], [2.429, 0.052, 21.781], [0.671, 1.467, 21.302], [5.931, 0.053, 21.785], [4.175, 1.462, 21.301], [9.627, 0.138, 19.655], [9.43, 0.057, 21.788], [9.43, 9.12, 23.319], [9.196, 5.546, 19.682], [4.18, 9.435, 21.496], [7.679, 1.466, 21.305], [4.18, 7.969, 22.891], [0.684, 6.322, 19.09], [8.751, 3.986, 18.381], [0.676, 2.715, 22.892], [2.533, 8.309, 16.304], [5.924, 3.864, 23.314], [0.676, 9.378, 19.088], [7.845, 7.147, 18.947], [1.082, 2.059, 19.333], [7.682, 7.969, 22.892], [5.973, 9.143, 15.89], [5.927, 5.304, 21.79], [2.427, 5.304, 21.797], [5.569, 9.669, 17.811], [9.536, 2.687, 19.582], [0.679, 7.971, 22.896], [9.427, 1.424, 23.262], [3.832, 8.612, 17.776], [2.816, 2.899, 19.23], [7.204, 0.599, 14.829], [9.429, 5.307, 21.798], [7.682, 6.715, 21.309], [0.958, 0.621, 15.861], [8.371, 2.298, 17.284], [5.948, 0.366, 19.631], [7.68, 4.189, 21.504], [7.683, 9.438, 21.499], [1.372, 6.797, 17.185], [2.429, 6.676, 23.268], [-0.01, 4.697, 17.731], [2.425, 1.422, 23.252], [0.678, 4.19, 21.51], [5.932, 6.673, 23.262], [8.045, 9.464, 15.892], [2.059, 0.285, 19.635], [4.174, 4.186, 21.499], [7.677, 2.718, 22.891], [9.426, 3.866, 23.324], [4.738, 2.13, 19.069], [2.039, 7.973, 19.476], [0.675, 6.718, 21.314], [6.688, 2.853, 19.203], [0.868, 9.421, 17.112], [4.948, 1.356, 14.97], [4.875, 7.996, 13.524], [2.232, 5.758, 12.928], [9.905, 6.269, 15.845], [7.208, 7.12, 13.201], [6.684, 3.147, 15.225], [2.488, 4.426, 17.026], [0.348, 3.631, 12.514], [6.982, 4.462, 13.23], [7.196, 5.325, 17.762], [5.736, 2.534, 12.616], [8.086, 2.095, 15.449], [1.047, 4.721, 14.794], [4.646, 0.946, 17.469], [8.736, 7.911, 12.94], [1.215, 2.105, 14.493]]}, "run_times": ["melt and quench of 2 cells with the learned potential PET-MAD, 64 runs (162 atoms): 2,042 to 5,028 s each on 4 vCPUs (AMD EPYC, Intel Xeon).", "r²SCAN relaxation, 128 runs (162 atoms): 118 to 1,230 s each on 16 vCPUs (AMD EPYC, Intel Xeon).", "HSE06 single point, 4 runs (162 atoms): 370 to 527 s each on 16 vCPUs (AMD EPYC)."]}